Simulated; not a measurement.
{"formula": "Ca2Ni3AlAs4", "space_group": "P-4m2", "property": "orbital make-up of the electronic states", "method": {"name": "r²SCAN, with Löwdin's projections of the states", "program": "our DFT code", "known_error": "In our tests on 61 crystals, our DFT code and VASP agreed within 0.05 eV on a centre and 1 point on a share nine times in ten, but another choice of orbitals often changes a share by 10 to 60% of itself, and typically moves a centre by 0.1 eV, or by 0.3 for an early metal's d and 0.7 for a metal's p."}, "notes": ["Our DFT code projects the states on free atoms' orbitals, made orthogonal by Löwdin's method, and our own script averages over energy, so counts and shares are approximate.", "A shell's centre is the mean energy of the middle 80% of its filled states, over all its element's atoms, and its marks are the means around their 10% and 90% points. Its count includes its share of the bonds, so a formally empty shell has one too.", "Energies are from the Fermi level, and states are counted down to −12 eV, or −17 for Al 3p, As 4s and As 4p. A shell may have gaps between its marks, so its centre is a mean and needn't be a level. Weight in a distant band can pull a mark far out, and the centre too.", "Densities of states are of both spins, and are converged to about 5%, except beside narrow peaks and in dips. Those at the Fermi level are averaged over about 0.1 eV, so beside a steep edge they take in its tail.", "The rest of the states lies in shells that aren't named, such as most elements' outer s, or in no orbital, as between the atoms. Most metals' empty p shells aren't projected on, so their neighbours' counts and shares take in part of that weight.", "The empty d shell of Ca is projected on for the shares, and not for the counts.", "The d shell of Ca is wide enough to take in part of the neighbours' states, so its weight at the Fermi level can be too high."], "values": {"filled_shells": {"Ni 3d": {"electrons_per_atom": 8.9, "centre_eV": -2.1, "lower_mark_eV": -4.0, "upper_mark_eV": -0.9}, "Al 3p": {"electrons_per_atom": 2.1, "centre_eV": null, "lower_mark_eV": null, "upper_mark_eV": -1.5}, "As 4s": {"electrons_per_atom": 1.7, "centre_eV": -11.94, "lower_mark_eV": -13.7, "upper_mark_eV": -6.1}, "As 4p": {"electrons_per_atom": 4.0, "centre_eV": -4.38, "lower_mark_eV": -7.0, "upper_mark_eV": -1.3}}, "states_at_the_fermi_level_per_eV_per_atom": 0.46, "mean_states_per_eV_per_atom_in_ranges_from_the_fermi_level": {"−1.5 to 0 eV": 0.66, "−0.3 to 0 eV": 0.38, "0 to 0.3 eV": 0.31, "0 to 1.5 eV": 0.26}, "shares_at_the_fermi_level_percent": {"Ni 3d": 50, "As 4p": 32, "Ca 3d": 6, "As 4s": 4, "Al 3p": 1, "the rest": 6}, "states_at_the_fermi_level_per_eV_per_atom_of_its_element": {"Ca 3d": 0.14, "Ni 3d": 0.77, "Al 3p": 0.063, "As 4s": 0.047, "As 4p": 0.37}}, "structure": {"cell": {"a": 4.085, "c": 10.108}, "sites": [["Ca", "2g", 0, 0.5, 0.2645], ["Ni", "1a", 0, 0, 0], ["Ni", "2g", 0, 0.5, 0.6192], ["Al", "1b", 0.5, 0.5, 0], ["As", "1c", 0.5, 0.5, 0.5], ["As", "1d", 0, 0, 0.5], ["As", "2g", 0, 0.5, 0.8532]], "relaxed_in": "r²SCAN", "starting_structure": "a calculated one from the Alexandria database"}, "ground_state": {"method": "r²SCAN", "program": "our DFT code", "energy_above_hull_meV_per_atom": 101, "magnetic_order": "none"}, "notes_on_the_results": {"notes": ["Part of Al 3p lies far down, among the s bands, which pull its lower mark down to −12.3 eV, and can pull its centre too, which comes out at −5.74 eV, so neither is given as a value.", "Within 1.5 eV of the Fermi level the density of states, per eV and atom and averaged over about 0.1 eV, is highest (1.43) at the lower end of that range. Within 1.5 eV of the Fermi level it is lowest (0.18) at +0.65 eV."]}, "run_times": {"this_property": ["Our DFT code, r²SCAN single point with density of states, 2 runs (10 atoms, 324 k-points, 1,792-point k-mesh for the density of states): 27 to 42 s each on 16 vCPUs.", "Of these, the runs added for the analysis of the shells (methods run: r²SCAN) used 11 vCPU-minutes.", "Of these, the runs added for the analysis of the Fermi level (methods run: r²SCAN) used 7.2 vCPU-minutes.", "A calculation may also rest on runs that weren't added for it."]}}